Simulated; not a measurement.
{"formula": "ZnBeSe2", "space_group": "Cm", "property": "phonon spectrum", "method": {"name": "harmonic phonons by finite displacements in r²SCAN", "program": "The DFT code for the forces and phonopy 4.13 for the dynamical matrices, with our own scripts for the force constants, their interpolation and the sums", "known_error": "In our tests of r²SCAN on insulators without moments, the highest optical frequency at Γ, without any longitudinal shift, was typically 1.3% from the measured one (91 crystals) and the entropy at 298 K 1.2% (62), with nine in ten within about 6 and 4%, but one soft polar mode was 30% too low. Those tests had phonopy's usual interpolation, and not this one, which hasn't been tested against measurement. It's least sure for the softest sound waves, which it can make too stiff or too soft, and so for the displacements, above all in layers, chains or molecules."}, "notes": ["The force constants are from frozen waves at 6 distinct wavevectors, on a superlattice that is at least 7 Å across.", "The LO–TO splitting is from Born charges and ε∞ found by perturbation theory with r²SCAN.", "The optical frequencies at Γ are without the shift of the longitudinal modes.", "On a superlattice under 10 Å across the displacements may be off by 5% or more, since it has few of the long waves on which they rest.", "The sums over the modes are given whether or not the crystal survives to each temperature, and leave out anharmonicity and thermal expansion.", "An instability between the calculated wavevectors could be missed, as could a weak one to a uniform strain.", "The Debye temperature is that of a Debye spectrum with the same mean frequency, and can lie far from the usual one, which rests on the sound waves.", "Wavevectors q are in the reciprocal axes of the conventional cell.", "The remaining notes are on the crystal's structure and ground state.", "The gap in r²SCAN is typically 20 to 30% too narrow, by our tests."], "values": {"has_imaginary_modes": false, "highest_frequency_cm-1": 535, "optical_frequencies_at_gamma_cm-1": [65, 73, 96, 112, 114, 126, 178, 185, 207, 215, 216, 218, 221, 226, 230, 409, 427, 456, 484, 494, 512], "highest_longitudinal_frequency_at_gamma_cm-1": 532, "frequencies_at_zone_boundary_cm-1": {"q = (1, 0, 0)": [54, 56, 58, 58, 76, 83, 98, 113, 139, 145, 202, 209, 216, 216, 219, 222, 230, 231, 405, 432, 474, 481, 522, 535], "q = (0, 0, 1/2)": [59, 65, 66, 70, 89, 112, 115, 115, 134, 138, 173, 198, 214, 214, 217, 220, 240, 249, 406, 425, 454, 478, 505, 533], "q = (1, 0, 1/2)": [60, 68, 79, 84, 87, 100, 111, 114, 147, 160, 165, 172, 214, 218, 219, 222, 238, 242, 401, 429, 464, 475, 512, 533], "q = (1/2, 1/2, 1/2)": [69, 72, 80, 92, 96, 106, 135, 143, 178, 182, 198, 207, 217, 219, 220, 224, 233, 235, 409, 429, 458, 476, 501, 516], "q = (1/2, 1/2, 0)": [76, 85, 98, 105, 111, 118, 144, 144, 169, 183, 185, 191, 212, 216, 219, 223, 241, 243, 409, 426, 453, 462, 495, 502]}, "dispersion_cm-1": {"(ζ, 0, 0)": {"ζ = 0": [0, 0, 0, 65, 73, 96, 112, 114, 129, 178, 186, 207, 215, 216, 218, 221, 230, 240, 409, 427, 472, 484, 512, 521], "ζ = 1/4*": [17, 18, 37, 64, 72, 94, 108, 112, 126, 180, 190, 203, 215, 216, 218, 220, 231, 239, 408, 428, 472, 484, 513, 524], "ζ = 1/2*": [33, 34, 62, 68, 72, 89, 96, 113, 119, 179, 197, 199, 215, 216, 219, 220, 232, 236, 407, 430, 473, 482, 516, 529], "ζ = 3/4*": [46, 48, 60, 65, 80, 85, 95, 113, 122, 164, 200, 206, 215, 216, 219, 221, 231, 233, 405, 431, 474, 481, 520, 533], "ζ = 1": [54, 56, 58, 58, 76, 83, 98, 113, 139, 145, 202, 209, 216, 216, 219, 222, 230, 231, 405, 432, 474, 481, 522, 535]}, "(0, ζ, 0)": {"ζ = 0": [0, 0, 0, 65, 73, 98, 112, 114, 126, 178, 185, 207, 215, 217, 221, 226, 229, 230, 412, 456, 476, 484, 494, 512], "ζ = 1/4*": [50, 67, 84, 90, 93, 109, 124, 139, 147, 180, 185, 195, 212, 215, 223, 224, 234, 237, 425, 446, 466, 470, 487, 499], "ζ = 1/2*": [75, 83, 95, 106, 116, 121, 139, 146, 167, 185, 186, 188, 212, 217, 219, 222, 240, 244, 408, 428, 452, 463, 494, 502], "ζ = 3/4*": [70, 75, 81, 88, 95, 105, 128, 140, 150, 158, 193, 196, 211, 215, 221, 224, 234, 237, 417, 437, 454, 479, 503, 511], "ζ = 1": [54, 56, 58, 58, 76, 83, 98, 113, 139, 145, 202, 209, 216, 216, 219, 222, 230, 231, 405, 432, 474, 481, 522, 535]}, "(0, 0, ζ)": {"ζ = 0": [0, 0, 0, 65, 73, 96, 112, 115, 126, 180, 185, 207, 216, 216, 218, 224, 230, 241, 409, 427, 457, 492, 503, 532], "ζ = 1/8*": [18, 19, 33, 66, 78, 95, 110, 112, 129, 173, 189, 202, 215, 218, 219, 222, 231, 243, 408, 427, 456, 491, 503, 532], "ζ = 1/4*": [36, 36, 64, 68, 88, 93, 104, 114, 134, 161, 187, 198, 215, 217, 218, 222, 234, 246, 407, 426, 455, 486, 503, 532], "ζ = 3/8*": [51, 52, 68, 80, 90, 94, 112, 115, 137, 145, 178, 198, 215, 215, 218, 221, 238, 248, 406, 425, 454, 480, 504, 533], "ζ = 1/2": [59, 65, 66, 70, 89, 112, 115, 115, 134, 138, 173, 198, 214, 214, 217, 220, 240, 249, 406, 425, 454, 478, 505, 533]}}, "density_of_states": {"bin_width_cm-1": 40, "percent_of_modes": [1, 10, 16, 9, 13, 24, 1, 0, 0, 0, 8, 8, 8, 1]}, "mean_frequency_cm-1": 233, "mean_frequency_by_element_cm-1": {"Zn": 154, "Be": 448, "Se": 166}, "debye_temperature_of_the_mean_frequency_K": 448, "widest_gap_cm-1": 152, "branch_groups": [{"branches": 18, "range_cm-1": [0, 249], "kinetic_energy_percent": {"Se": 65, "Zn": 33}}, {"branches": 6, "range_cm-1": [401, 535], "kinetic_energy_percent": {"Be": 94}}], "zero_point_energy_meV_per_atom": 43.4, "vibrational_free_energy_meV_per_atom": {"50 K": 43, "100 K": 40, "200 K": 24, "298 K": -1, "600 K": -119, "1000 K": -333}, "vibrational_entropy_J_per_K_mol_atoms": {"50 K": 2.9, "100 K": 9.2, "200 K": 20.5, "298 K": 28.7, "600 K": 44.9, "1000 K": 57.4}, "isochoric_heat_capacity_J_per_K_mol_atoms": {"50 K": 5.9, "100 K": 12.8, "200 K": 19.3, "298 K": 21.9, "600 K": 24.1, "1000 K": 24.6}, "isochoric_specific_heat_at_298_K_J_per_g_K": 0.377, "mean_on_site_force_constant_N_per_m": {"Zn": 111, "Be": 110, "Se": 154}, "rms_displacement_along_one_axis_at_298_K_Å": {"Zn": 0.102, "Be": 0.099, "Se": 0.085}, "rms_displacement_along_one_axis_at_0_K_Å": {"Zn": 0.047, "Be": 0.069, "Se": 0.04}, "rms_displacement_by_axis_at_298_K_Å": {"Zn": {"a": 0.103, "b": 0.103, "c": 0.1}, "Be": {"a": 0.097, "b": 0.101, "c": 0.099}, "Se": {"a": 0.084, "b": 0.086, "c": 0.084}}}, "structure": {"cell": {"a": 12.651, "b": 3.815, "c": 6.663, "beta": 99.62}, "sites": [["Zn", "2a", 0, 0, 0], ["Zn", "2a", 0.244, 0, 0.7361], ["Be", "2a", 0.4933, 0, 0.4861], ["Be", "2a", 0.7489, 0, 0.2486], ["Se", "2a", 0.1955, 0, 0.0757], ["Se", "2a", 0.4391, 0, 0.7872], ["Se", "2a", 0.6731, 0, 0.5305], ["Se", "2a", 0.9292, 0, 0.3205]], "relaxed_in": "r²SCAN", "starting_structure": "a calculated one from the Alexandria database"}, "ground_state": {"method": "r²SCAN", "program": "dft", "energy_above_hull_meV_per_atom": 19, "magnetic_order": "none"}, "notes_on_the_results": {"notes": ["For the interpolation, each force constant, apart from the dipoles' part, which is summed by Ewald's method, is shared among its pair's periodic images, with weights that fall as the seventh power of their distance, and the shares are then adjusted to meet Born and Huang's conditions of rotational invariance and zero stress. That leaves the modes at the superlattice's own wavevectors as they were calculated.", "The zone's boundary is listed only where a wave doubles the cell. The softest mode there has 54% of its kinetic energy on Se and 45% on Zn, and moves the atoms mostly along b. Zn moves furthest.", "The dispersion's lines are in the reciprocal axes of the conventional cell, and run from Γ up to the wave that doubles the primitive cell. A point with * is interpolated, which is least sure for the lowest branches, and can make a real mode imaginary, or an imaginary one real. At ζ = 0 the longitudinal modes have their shift for that direction. On a superlattice under 10 Å across, a low mode with * can be off by half or more, as one was in our test of HfVGe."]}, "run_times": {"this_property": ["r²SCAN single point, 131 runs: from 11 s (8 atoms, 96 k-points) to 44 s (16 atoms, 48 k-points) on 4 vCPUs (AMD EPYC), summing to 59 min.", "r²SCAN DFPT permittivity and Born charges with their ground state (8 atoms, 72 k-points, 270-point k-mesh for the density and further k-points of its own for the field's response): 53 s on 16 vCPUs (AMD EPYC).", "phonopy, phonon spectrum and thermal properties from given force constants (8 atoms): 3 s on 4 vCPUs (Intel Xeon).", "phonopy, phonon spectrum and thermal properties from given force constants (8 atoms): 14 s on 1 vCPU (Intel Xeon).", "phonopy, phonon density of states from given force constants (8 atoms): 6 s on 1 vCPU (Intel Xeon).", "phonopy, phonon dispersion from given force constants (8 atoms): 1 s on 1 vCPU (Intel Xeon).", "Together these used 4.2 vCPU-hours."]}}